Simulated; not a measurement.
{"formula": "In2GaSnSe6", "space_group": "C2/c", "property": "orbital make-up of the electronic states", "method": {"name": "r²SCAN+rVV10, with Löwdin's projections of the states", "program": "our DFT code", "known_error": "In our tests on 61 crystals, our DFT code and VASP agreed within 0.05 eV on a centre and 1 point on a share nine times in ten, but another choice of orbitals often changes a share by 10 to 60% of itself, and typically moves a centre by 0.1 eV, or by 0.3 for an early metal's d and 0.7 for a metal's p."}, "notes": ["Our DFT code projects the states on free atoms' orbitals, made orthogonal by Löwdin's method, and our own script averages over energy, so counts and shares are approximate.", "A shell's centre is the mean energy of the middle 80% of its filled states, over all its element's atoms, and its marks are the means around their 10% and 90% points. Its count includes its share of the bonds, so a formally empty shell has one too.", "Energies are from the Fermi level, and states are counted down to −17 eV. A shell may have gaps between its marks, so its centre is a mean and needn't be a level. Weight in a distant band can pull a mark far out, and the centre too.", "Densities of states are of both spins, and are converged to about 5%, except beside narrow peaks and in dips. Those at the Fermi level are averaged over about 0.1 eV, so beside a steep edge they take in its tail.", "The rest of the states lies in shells that aren't named, such as most elements' outer s, or in no orbital, as between the atoms.", "These states are calculated without spin–orbit coupling, which would split In 5p, Se 4p and Sn 5p."], "structure": {"cell": {"a": 12.41, "b": 13.229, "c": 7.11, "beta": 111}, "sites": [["In", "8f", 0.1202, 0.0868, 0.1553], ["Ga", "4e", 0, 0.6697, 0.25], ["Sn", "4e", 0, 0.3974, 0.25], ["Se", "8f", 0.1192, 0.0968, 0.5249], ["Se", "8f", 0.1306, 0.4413, 0.6599], ["Se", "8f", 0.1389, 0.2763, 0.0716]], "relaxed_in": "r²SCAN+rVV10", "starting_structure": "a calculated one from the Alexandria database"}, "values": {"filled_shells": {"In 5s": {"electrons_per_atom": 1.0, "centre_eV": -6.57, "lower_mark_eV": -12.7, "upper_mark_eV": -4.3}, "In 5p": {"electrons_per_atom": 1.6, "centre_eV": null, "lower_mark_eV": null, "upper_mark_eV": -2.2}, "Ga 4s": {"electrons_per_atom": 1.0, "centre_eV": -7.75, "lower_mark_eV": -14.2, "upper_mark_eV": -4.9}, "Ga 4p": {"electrons_per_atom": 1.7, "centre_eV": null, "lower_mark_eV": null, "upper_mark_eV": -2.2}, "Sn 5s": {"electrons_per_atom": 1.7, "centre_eV": -6.38, "lower_mark_eV": -9.5, "upper_mark_eV": -0.7}, "Sn 5p": {"electrons_per_atom": 1.8, "centre_eV": null, "lower_mark_eV": null, "upper_mark_eV": -2.0}, "Se 4p": {"electrons_per_atom": 4.5, "centre_eV": -3.01, "lower_mark_eV": -6.0, "upper_mark_eV": -1.3}}, "states_at_the_fermi_level_per_eV_per_atom": 0.17, "mean_states_per_eV_per_atom_in_ranges_from_the_fermi_level": {"−1.5 to 0 eV": 0.32, "−0.3 to 0 eV": 0.22, "0 to 0.3 eV": 0.28, "0 to 1.5 eV": 0.14}, "shares_at_the_fermi_level_percent": {"Se 4p": 67, "Sn 5s": 23, "In 5p": 2, "Ga 4p": 2, "Sn 5p": 1, "In 5s": 1, "the rest": 4}, "states_at_the_fermi_level_per_eV_per_atom_of_its_element": {"In 5s": 0.009, "In 5p": 0.016, "Ga 4s": 0.004, "Ga 4p": 0.026, "Sn 5s": 0.39, "Sn 5p": 0.023, "Se 4p": 0.19}}, "ground_state": {"method": "r²SCAN+rVV10", "program": "our DFT code", "energy_above_hull_meV_per_atom": 102, "magnetic_order": "none"}, "notes_on_the_results": {"notes": ["Part of In 5p lies far down, among the s bands, which pull its lower mark down to −13.5 eV, and can pull its centre too, which comes out at −6.06 eV, so neither is given as a value.", "Part of Ga 4p lies far down, among the s bands, which pull its lower mark down to −13.6 eV, and can pull its centre too, which comes out at −6.44 eV, so neither is given as a value.", "Part of Sn 5p lies far down, among the s bands, which pull its lower mark down to −13.4 eV, and can pull its centre too, which comes out at −4.63 eV, so neither is given as a value.", "Within 1.5 eV of the Fermi level the density of states, per eV and atom and averaged over about 0.1 eV, is highest (0.88) at −1.45 eV. Unaveraged, it is under 0.002, as in a gap or a very light band, from about +0.48 to +0.98 eV."]}, "run_times": {"this_property": ["Our DFT code, r²SCAN+rVV10 single point with density of states (20 atoms, 96 k-points, 640-point k-mesh for the density of states): 81 s on 16 vCPUs (AMD EPYC)."]}}